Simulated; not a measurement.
{"formula": "FeVSe2", "space_group": "P2_1/c", "property": "band gap", "method": {"name": "HSE06, without phonons or spin–orbit coupling", "program": "dft", "known_error": "In our tests on 44 magnetic insulators of 3d metals, HSE06 missed the measured gap, mostly an edge of absorption, by 0.7 eV on average, and was usually too wide."}, "notes": ["Whether the gap is direct is judged in the zone of the magnetic cell, which is twice as large as the crystal's primitive cell and folds its bands.", "HSE06 can open a false gap in a magnetic chalcogenide, pnictide or intermetallic compound of V, Cr, Fe, Co or Ni that is really a metal, or make a real gap far too wide: in one of our tests three times the measured one.", "The remaining notes are on the crystal's structure and ground state.", "r²SCAN's large moments can open a gap in a chalcogenide or pnictide of Fe, Co or Ni that is really a metal, as FeSe is, though a real gap may also be over twice as wide.", "r²SCAN+rVV10 can choose the wrong magnetic order, or give one to a crystal that really has none.", "r²SCAN puts the magnetic metals Cr, Fe and Co too low in energy beside many of their compounds, so this crystal's energy above the hull may be too high."], "caution": "The crystal's structure or ground state is in some doubt; see the notes after the results.", "structure": {"cell": {"a": 7.512, "b": 6.078, "c": 7.897, "beta": 118.32}, "sites": [["Fe", "4e", 0.132, 0.1272, 0.0662], ["V", "4e", 0.026, 0.5421, 0.819], ["Se", "4e", 0.2106, 0.733, 0.1443], ["Se", "4e", 0.3051, 0.2457, 0.3954]], "relaxed_in": "r²SCAN+rVV10", "starting_structure": "a guess, made by putting other elements into a known structure and scaling its cell"}, "values": {"band_gap_eV": 1.0, "gap_type": "direct", "least_direct_gap_eV": 1.0}, "ground_state": {"method": "r²SCAN+rVV10", "program": "dft", "energy_above_hull_meV_per_atom": 81, "band_gap_eV": 0.22, "magnetic_order": "antiferromagnetic", "kind_of_order_is_decided_in_this_method": false}, "notes_on_the_results": {"notes": ["The remaining notes are on the crystal's structure and ground state.", "The magnetic order is undecided, since the lowest states are too close to rank with confidence."]}, "run_times": {"this_property": ["HSE06 single point with band energies (32 atoms, 12 k-points, bands at 6 k-points, spin-polarised): 65 s on 32 vCPUs (AMD EPYC)."]}}